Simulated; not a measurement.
{"formula": "CeNi2Ge2", "space_group": "I4/mmm", "property": "optical response and colour of a metal", "method": {"name": "r²SCAN", "program": "dft", "known_error": "In our tests on 21 metals, its reflectance near 633 nm missed the measured one by 4 percentage points in the median, but by 19 to 28 in copper, TiN and AuAl₂, and in an earlier test by 38 in VN."}, "notes": ["The spectrum is that of independent particles, without local fields or spin–orbit coupling. The free electrons' damping isn't calculated, but taken as 0.1 eV. The transitions between bands are smeared by 0.1 eV, and their lifetimes, which would smooth peaks and dips, are left out.", "A reflectance is a flat surface's at normal incidence, and the colour is that of its mirror reflection in daylight. They and ε are means over polarisations. The film is free-standing and has that mean ε, and the sunlight is AM1.5G. The sphere is far smaller than the wavelength, and a value for a range is a mean over photon energy. The dip is the lowest clear local minimum from 390 to 750 nm, and its place is only rough.", "These are the figures of the magnetic order that is given, and can change much with that order. The plasma energy and colour can be far off if the moments are false. Correlation, which makes the electrons of a narrow f band heavier, is left out, so the real plasma energies are probably lower. r²SCAN misplaces the f levels of Ce, so the transitions from or to them are unreliable.", "The lowest plasmon is taken as the first energy at which ε₁ rises through zero with an ε₂ under 2, or under 5 if that zero is sharp. The strongest peak of energy loss can lie far higher. Over 8 eV ε₁ often grazes zero, so the plasmon can be many eV wide, and another zero could have counted. Its energy hasn't been tested against measurement.", "The remaining notes are on the crystal's structure and ground state.", "A real form can lie above another if it is made at high pressure or temperature. DFT can also misrank two forms, as r²SCAN puts rutile above anatase, and hcp Co above bcc.", "r²SCAN leaves the 4f electron of trivalent Ce at the Fermi level, which can make an insulator a metal. A partly filled 4f shell has several states in r²SCAN, and a calculation can end in one that is up to 0.1 eV per atom above the lowest.", "r²SCAN can give a metal moments that are too large, or that the real one lacks, and can choose the wrong order."], "caution": "The crystal's structure or ground state is in some doubt; see the notes after the results.", "structure": {"cell": {"a": 4.151, "c": 9.668}, "sites": [["Ce", "2a", 0, 0, 0], ["Ni", "4d", 0, 0.5, 0.25], ["Ge", "4e", 0, 0, 0.3668]], "relaxed_in": "r²SCAN", "starting_structure": "a calculated one from the Materials Project"}, "values": {"unscreened_plasma_energy_of_free_electrons_eV": 3.27, "least_unscreened_plasma_energy_over_polarisations_eV": 3.22, "polarisation_of_plasmon_and_onset": "none, as they are those of the mean ε", "lowest_plasmon_eV": 16.03, "interband_onset_eV": null, "reflectance_percent": {"450 nm": 37, "550 nm": 37, "633 nm": 51, "650 nm": 52}, "permittivity_at_633_nm": {"ε1": -2.9, "ε2": 12}, "dip_in_reflectance": {"wavelength_nm": 500, "reflectance_percent": 35}, "interband_ε2": {"0.5 eV": 71, "0.75 eV": 48, "1 eV": 29, "1.25 eV": 22, "1.5 eV": 17, "2 eV": 11, "3 eV": 11, "5 eV": 11}, "plasmonic_quality_−ε1/ε2_at_633_nm": 0.24, "colour_CIELAB": {"L*": 69, "a*": 10, "b*": 3, "C*": 11}, "sunlight_absorbed_by_an_opaque_piece_percent": 46, "daylight_through_a_10_nm_film_percent": 43, "width_of_hyperbolic_range_eV": 0.0, "absorption_of_a_small_sphere_in_water_um2_per_um3": {"400 to 700 nm": 19, "700 to 1350 nm": 7.0}, "mean_interband_ε2_from_800_to_2500_nm": 34}, "ground_state": {"method": "r²SCAN", "program": "dft", "energy_above_hull_meV_per_atom": 18, "magnetic_order": "antiferromagnetic"}, "notes_on_the_results": {"notes": ["The free electrons' plasma energy is 3.27 eV (3.3 across c and 3.2 along c). The mean ε₁ first rises through zero at 2.17 eV, but with an ε₂ of 8.9 that is too damped to count as a plasmon. The lowest zero that is sharp, or has little loss, is the plasmon at 16.03 eV.", "Up to 8 eV, the mean ε₂ of the transitions between bands has a local peak of 11 at 4.8 eV. It is already over 1 at 0.3 eV, the lowest energy that is looked at, so no onset is given. A clear window, in which it stays under 1 just above the plasmon, is looked for only where the plasmon lies under 5 eV.", "Between 0.5 and 5 eV, a small sphere of it in water absorbs with its most prominent peak at 2.12 eV, where its cross-section for each volume is 23 μm² per μm³ and ε is −0.42 + 7.4i for the polarisation that absorbs most. By 5 eV that cross-section has risen further, to 40. The sphere's plasmon needs ε₁ near −3.5 and a small ε₂.", "From 5.63 eV to 5.75 eV, ε₁ is negative for one polarisation and positive for another. But to count as hyperbolic it has to be larger in size than ε₂ in both, and no such range is 0.05 eV wide. Within that stretch it comes nearest at 5.68 eV, where ε is 0.27 + 10i across c and −0.81 + 12i along c.", "The remaining notes are on the crystal's structure and ground state.", "The crystal lies 18 meV per atom above another structure of this formula, one built by analogy with a form of CePt₂Ge₂, in space group P4/nmm."]}, "run_times": {"this_property": ["r²SCAN single point with independent-particle optics (10 atoms, 576 k-points, 94 empty bands, spin-polarised): 24 min on 16 vCPUs (AMD EPYC)."]}}